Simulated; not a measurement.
{"formula": "SrNi2Sb2", "space_group": "I4/mmm", "property": "surface energy and work function", "of": {"face": "(0 0 1)", "termination": "half a plane of Sr, with Sb at 1.52 Å beneath it as cut"}, "method": {"name": "r²SCAN on a slab", "program": "dft", "known_error": "In our r²SCAN tests, work functions were 0.2 eV too low on average and up to 0.7 (37 faces of 16 crystals), and five elements' mean surface energies within 21% of measurement; compounds' are untested."}, "notes": ["The slab has no spin, so any moment that Ni would take up at the face is left out.", "The surface stress is rough: in our test on one face of a metal, it went from 0.8 to 1.9 N/m with the mesh and the thickness.", "The cut leaves half of one plane on each side, and a face that ends in a whole plane can have very different values.", "The cut breaks 20.4 Sr–Ni (3.50 Å), 20.4 Sr–Sb (3.49 Å) and 5.1 Sb–Sb (3.05 Å) bonds per nm², for the two new faces together.", "The slab is bare and stoichiometric. A learned potential (PET-OMat) chose its cut and starting positions, from which r²SCAN relaxed it, with its middle held. A reconstruction may have been missed, and no other thickness was tried.", "The values leave out spin–orbit coupling."], "values": {"surface_energy_J_per_m2": 0.72, "work_function_eV": 2.36, "tensile_surface_stress_averaged_over_directions_N_per_m": 0.9, "outer_atoms_move_out_from_slab_middle_A": {"Sr": -0.39}}, "structure": {"cell": {"a": 4.433, "c": 10.82}, "sites": [["Sr", "2a", 0, 0, 0], ["Ni", "4d", 0, 0.5, 0.25], ["Sb", "4e", 0, 0, 0.359]], "relaxed_in": "r²SCAN", "starting_structure": "a calculated one from the Materials Project", "slab": {"atoms": 30, "thickness_A": 16.2, "surface_cell": {"a": 4.43, "b": 8.87, "gamma": 90.0}}}, "ground_state": {"method": "r²SCAN", "program": "dft", "energy_above_hull_meV_per_atom": 12, "magnetic_order": "none"}, "notes_on_the_results": {"notes": ["The remaining notes are on the crystal's structure and ground state.", "The crystal lies 12 meV per atom above another structure of this formula, one from our own calculations in space group C2/m."]}, "run_times": {"this_property": ["The learned potential PET-OMat, first guess at the structure, which DFT may not use (5 atoms): 7 s on 4 vCPUs (AMD EPYC).", "The learned potential PET-OMat, screening and relaxations of candidate slabs, 3 runs (at most 112 atoms): from 55 s (1 face) to 3.2 min (12 faces) on 16 vCPUs, summing to 5.2 min.", "r²SCAN relaxation in a fixed cell, 4 runs (cell with vacuum): from 33 s (20 atoms, 81 k-points, 4 steps) to 81 s (40 atoms, 30 k-points, 5 steps) on 16 vCPUs (AMD EPYC), summing to 3.7 min.", "r²SCAN single point, 6 runs: from 38 s (20 atoms, 169 k-points, cell with vacuum) to 1.8 min (40 atoms, 63 k-points, cell with vacuum) on 16 vCPUs (AMD EPYC), summing to 6.5 min.", "r²SCAN single point, 2 runs (5 atoms): 59 s (2,704 k-points) and 91 s (2,184 k-points) on 4 vCPUs (AMD EPYC).", "Together these used 4.3 vCPU-hours.", "These runs were for 4 cuts of its faces together."]}}